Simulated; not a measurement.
{"formula": "Sr2Sb2O7", "space_group": "Imma", "property": "lattice thermal conductivity", "of": {"temperature_K": 300}, "method": {"name": "the phonons' Boltzmann equation with three-phonon, four-phonon and isotope scattering, and wave-like tunnelling between branches, on forces from r²SCAN", "program": "The DFT code, phono3py 4.13 and FourPhonon 1.3, with our own scripts for the force constants", "known_error": "In our test of r²SCAN near 300 K on 44 crystals that are bonded in three dimensions, it lay typically 13% above single crystals' measured values and 50% above polycrystals', and one in ten was off by a factor of 2."}, "notes": ["The crystal is taken as perfectly ordered, and any mixing of its elements on one kind of site, as in a solid solution, would usually lower the conductivity, and greatly if their masses differ widely.", "The conductivity is a mean over directions, for the perfect lattice as it is at 0 K, whether or not that survives to this temperature.", "The force constants were fitted to the forces in 64 randomly displaced supercells, with Born charges found by perturbation theory with r²SCAN.", "The strongest bonds set the cubic forces' share, which says little of a loosely held atom.", "The carriers' medians are weighted by the heat that each mode carries, and that of the free path needn't be the product of the other two. These medians follow whichever modes still carry the heat, so more scattering can raise them.", "Branches are counted from the lowest at each wavevector.", "The phonons' mesh has 250 wavevectors, and a listed mode's share of the heat is that of all its equivalent wavevectors together. The modes nearest Γ also stand for the longer waves that the mesh misses, so their shares, and those of the lowest frequencies, depend on the mesh.", "Tunnelling between branches is in the conductivity, and is left out of the shares of the heat and of the medians.", "The grains' walls are taken to scatter every phonon. The values by axis within one grain have the bulk crystal's tunnelling.", "An element's sites are numbered in the order in which the structure lists them.", "Wavevectors q are in the reciprocal axes of the conventional cell.", "The values leave out spin–orbit coupling.", "The remaining notes are on the crystal's structure and ground state.", "The gap in r²SCAN is typically 20 to 30% too narrow, by our tests."], "structure": {"cell": {"a": 7.483, "b": 10.4, "c": 7.713}, "sites": [["Sr", "4a", 0, 0, 0], ["Sr", "4c", 0.25, 0.25, 0.25], ["Sb", "4b", 0, 0, 0.5], ["Sb", "4d", 0.25, 0.25, 0.75], ["O", "4e", 0, 0.25, 0.8467], ["O", "8h", 0, 0.0913, 0.2819], ["O", "16j", 0.203, 0.1188, 0.5695]], "relaxed_in": "r²SCAN", "starting_structure": "a calculated one from the Materials Project"}, "values": {"conductivity_W_per_m_K": 4.2, "conductivity_by_axis_W_per_m_K": {"a": 4.2, "b": 4.5, "c": 3.8}, "isotopically_pure_conductivity_W_per_m_K": 4.2, "conductivity_in_100_nm_grains_W_per_m_K": 2.9, "conductivity_by_axis_within_one_100_nm_grain_W_per_m_K": {"a": 2.9, "b": 3.2, "c": 2.5}, "frequency_below_which_heat_is_carried_in_100_nm_grains_cm-1": {"50%": 85, "90%": 315}, "percent_of_heat_by_the_lowest_three_branches_in_100_nm_grains": 43, "lattice_thermal_diffusivity_mm2_per_s": 1.8, "isochoric_heat_capacity_MJ_per_m3_K": 2.35, "heat_carriers": {"median_free_path_nm": 36, "median_speed_km_per_s": 3.3, "median_lifetime_ps": 9.6, "percent_of_heat_capacity_that_carries_half_the_heat": 0.42}, "frequency_below_which_heat_is_carried_cm-1": {"50%": 56, "90%": 226}, "percent_of_heat_by_frequency_cm-1": {"0 to 50": 42, "50 to 100": 29, "100 to 150": 12, "150 to 200": 5, "200 to 250": 3, "250 to 300": 2, "300 to 350": 2, "350 to 400": 1, "over 400": 4}, "percent_of_heat_by_branch": {"1": 22, "2": 28, "3": 11, "4": 3, "5": 7, "6": 3, "7 to 66": 27}, "modes_that_carry_the_most_heat": [{"branch": 1, "at": "q = (0, 0, 1/5)", "equivalent_wavevectors": 2, "frequency_cm-1": 30, "speed_km_per_s": 3.4, "lifetime_ps": 87, "percent_of_heat": 6.0}, {"branch": 2, "at": "q = (1/5, 1/5, 0)", "equivalent_wavevectors": 4, "frequency_cm-1": 40, "speed_km_per_s": 3.4, "lifetime_ps": 51, "percent_of_heat": 5.8}, {"branch": 2, "at": "q = (0, 1/5, 0)", "equivalent_wavevectors": 2, "frequency_cm-1": 27, "speed_km_per_s": 4.2, "lifetime_ps": 66, "percent_of_heat": 4.6}, {"branch": 2, "at": "q = (0, 1/5, 1/5)", "equivalent_wavevectors": 4, "frequency_cm-1": 40, "speed_km_per_s": 3.5, "lifetime_ps": 38, "percent_of_heat": 4.5}, {"branch": 1, "at": "q = (1/5, 0, 0)", "equivalent_wavevectors": 2, "frequency_cm-1": 30, "speed_km_per_s": 3.2, "lifetime_ps": 56, "percent_of_heat": 3.6}, {"branch": 3, "at": "q = (0, 1/5, 0)", "equivalent_wavevectors": 2, "frequency_cm-1": 41, "speed_km_per_s": 6.3, "lifetime_ps": 20, "percent_of_heat": 3.1}, {"branch": 5, "at": "q = (1/5, 1/5, 0)", "equivalent_wavevectors": 4, "frequency_cm-1": 75, "speed_km_per_s": 6.2, "lifetime_ps": 7.2, "percent_of_heat": 2.8}, {"branch": 2, "at": "q = (1/5, 0, 0)", "equivalent_wavevectors": 2, "frequency_cm-1": 37, "speed_km_per_s": 3.9, "lifetime_ps": 26, "percent_of_heat": 2.5}], "heat_capacity_weighted_anharmonic_linewidth_percent_of_frequency": 2.2, "cubic_forces_at_classical_thermal_displacements_percent_of_harmonic": 14, "four_phonon_percent_of_heat_carrying_phonons_scattering": 15, "tunnelling_percent_of_conductivity": 12}, "ground_state": {"method": "r²SCAN", "program": "dft", "energy_above_hull_meV_per_atom": 0, "magnetic_order": "none"}, "notes_on_the_results": {"notes": ["The conductivity would be 22% higher without four-phonon scattering, and 1% higher in the relaxation-time approximation.", "Our own correction for the longest sound waves, which phono3py's mesh samples poorly, gives 17% of the conductivity.", "Tunnelling isn't calculated again for the mean values without four-phonon scattering, with one isotope of each element and in grains, but is held at 0.52 W/(m K).", "By the fitted force constants, the lowest optical mode at Γ is 61 cm⁻¹, with 89% of its kinetic energy on Sr (55% on Sr2 and 35% on Sr1); and the lowest mode of the waves that double the cell, at q = (1/2, 0, 1/2), is 66 cm⁻¹, with 98% of its kinetic energy on Sr (72% on Sr2 and 26% on Sr1).", "A separate calculation of its harmonic spectrum, by frozen waves, found no imaginary mode at its own wavevectors."]}, "run_times": {"this_property": ["Drawing of randomly displaced supercells: 2 s on 4 vCPUs (Intel Xeon).", "r²SCAN single point, 46 runs: from 10 s (110 atoms, 2 k-points) to 39 s (110 atoms, 9 k-points) on 16 vCPUs (AMD EPYC), summing to 11 min.", "r²SCAN single point, 22 runs: from 19 s to 30 s (both of those: 66 atoms, 4 k-points) on 4 vCPUs (AMD EPYC), summing to 9.0 min.", "r²SCAN DFPT permittivity and Born charges with their ground state (22 atoms, 4×4×4 k-mesh, further k-points of its own for the field's response): 35 s on 16 vCPUs (AMD EPYC).", "phono3py and FourPhonon, phonon Boltzmann transport with three-phonon scattering and randomly sampled four-phonon processes, after a fit of force constants to given forces (22 atoms, 250 three-phonon q-points): 5.0 min on 16 vCPUs (AMD EPYC).", "Together these used 5.1 vCPU-hours."]}}